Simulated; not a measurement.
{"formula": "Hf", "space_group": "P6_3/mmc", "property": "surface energy and work function", "of": {"face": "(1 0 -1 2)", "termination": "Hf, with 2 Hf at 0.40 Å beneath it as cut"}, "method": {"name": "r²SCAN on a slab", "program": "dft", "known_error": "In our r²SCAN tests, work functions were 0.2 eV too low on average and up to 0.7 (37 faces of 16 crystals), and five elements' mean surface energies within 21% of measurement; compounds' are untested."}, "notes": ["The surface stress is rough: in our test on one face of a metal, it went from 0.8 to 1.9 N/m with the mesh and the thickness.", "The cut breaks 37.8 Hf–Hf (3.15 to 3.19 Å) bonds per nm², for the two new faces together.", "The slab is bare and stoichiometric. A learned potential (PET-OMat) chose its cut and starting positions, from which r²SCAN relaxed it. A reconstruction may have been missed, and no other thickness was tried.", "The values leave out spin–orbit coupling.", "The remaining notes are on the crystal's structure and ground state.", "A crystal with this formula and space group has been made, but this one began from another, predicted structure, and needn't have the same arrangement of atoms."], "values": {"surface_energy_J_per_m2": 1.84, "work_function_eV": 4.07, "tensile_surface_stress_averaged_over_directions_N_per_m": 1.4, "outer_atoms_move_out_from_slab_middle_A": {"Hf": -0.1}}, "measured": ["Measured on Hf (cubic, Im-3m): work function 3.53 eV (high-temperature phase, wire heated in vacuum, thermionic emission).", "Measured on Hf (Im-3m): work function 3.53 eV (above the allotropic transition point)."], "structure": {"cell": {"a": 3.193, "c": 10.196}, "sites": [["Hf", "2a", 0, 0, 0], ["Hf", "2c", "1/3", "2/3", 0.25]], "relaxed_in": "r²SCAN", "starting_structure": "a calculated one from the Alexandria database", "slab": {"atoms": 24, "thickness_A": 14.6, "surface_cell": {"a": 3.19, "b": 11.6, "gamma": 90.0}}}, "ground_state": {"method": "r²SCAN", "program": "dft", "energy_above_hull_meV_per_atom": 55, "magnetic_order": "none"}, "notes_on_the_results": {"notes": ["The remaining notes are on the crystal's structure and ground state.", "Another structure of this formula, a measured one (COD 1539076) in space group P6_3/mmc too but with its atoms arranged differently, lies 55 meV per atom below the crystal."]}, "run_times": {"this_property": ["The learned potential PET-OMat, first guess at the structure, which DFT may not use (4 atoms): 9 s on 4 vCPUs (Intel Xeon).", "The learned potential PET-OMat, screening and relaxations of candidate slabs, 3 runs (at most 112 atoms): from 17 s (1 face) to 1.9 min (14 faces) on 16 vCPUs (Intel Xeon), summing to 2.6 min.", "r²SCAN relaxation in a fixed cell, 4 runs (cell with vacuum): from 15 s (8 atoms, 144 k-points, 4 steps) to 1.8 min (24 atoms, 48 k-points, 6 steps) on 16 vCPUs (Intel Xeon), summing to 4.9 min.", "r²SCAN single point, 3 runs (24 atoms, cell with vacuum): from 34 s (85 k-points) to 1.7 min (102 k-points) on 16 vCPUs, summing to 3.6 min.", "r²SCAN single point, 4 runs: from 12 s (4 atoms, 2,023 k-points) to 81 s (4 atoms, 2,295 k-points) on 4 vCPUs, summing to 3.1 min.", "Together these used 3.2 vCPU-hours.", "These runs were for 4 cuts of its faces together."]}}